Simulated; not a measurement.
{"material": "amorphous SiO₂/largely crystalline HfO₂ with an oxide layer of 50% Ag and 50% V", "family": "dipole layers between amorphous silica and largely crystalline hafnia", "design": {"dopant": "Ag", "codopant": "V", "share": 50}, "added_cations_1e14_per_cm2": {"Ag": 3.63, "V": 3.63}, "method": "Learned potentials made this structure. NEP89 quenched the two films, and PET-MAD relaxed them, and then, with every mass set to 25 u, melted the middle of the stack at 5000 K, held it at 3200 K for 4.5 ps, cooled it to 1400 K in 9 ps and then to 100 K, and relaxed it. r²SCAN at 500 eV (PAW, Γ point, dipole correction) then relaxed it for up to 12 steps, towards 0.12 eV/Å. Atoms tagged 0 stayed where the potentials put them, and those tagged 2 moved as one body. The undoped stacks' and crystalline oxides' values were calculated beforehand in the DFT code, with the same PAW files. A threshold shift is the vacuum step of a blank, which is the same stack with a layer of HfO₂, less this stack's.", "check_against_measurements": "This method missed its check: for six elements, differences between mean shifts were 0.32 V off, where 0.25 was allowed and predicting no change gives 0.44. That supports a large change's direction, and not its size. The other quantities are unchecked. No measured shift was compared for Ag. No measured shift was compared for V.", "limits": "There is no silicon channel, gate metal or fixed charge, and the layer was put at the interface by hand. The potentials have no explicit long-range electrostatics. PET-MAD's energies favour large dipoles more than r²SCAN's do, so it probably exaggerates differences between layers. The slab's free faces can set its gap. The melt's height is fixed by an assumed volume for each oxide, which the added thickness mostly repeats.", "note": "This is one small glass. Its step scatters from glass to glass by 0.6 to 1.2 V, depending on the layer, so only the mean of many is a prediction. A state's shares are as the DFT code divides it among the atoms, and another division would give other shares.", "zero_of_the_shifts": "The blank only adds HfO₂ to HfO₂, which should shift nothing, yet its vacuum step lies 0.26 ± 0.05 V from that of the stack with no layer, for an unknown cause. So the zero of these shifts is unsure by about that much, and those from the blank were mostly more negative than the measured ones.", "threshold_shift_of_all_cells_V": {"mean": -0.588, "standard_error": 0.077, "cells": 123, "mean_from_the_stack_with_no_layer": -0.32}, "r2SCAN": {"vacuum_step_hafnia_less_silica_eV": -1.578, "slab_gap_eV": 1.974, "highest_filled_state_shares": {"Si": 0.0, "O": 0.35, "Hf": 0.02, "V": 0.03, "Ag": 0.59}, "lowest_empty_state_shares": {"Si": 0.0, "O": 0.25, "Hf": 0.03, "V": 0.69, "Ag": 0.02}, "threshold_shift_V": 0.105, "largest_force_left_eV_per_angstrom": 0.092, "dopants": {"Ag": {"effective_coordination_number": 2.93, "oxygen_bond_angstrom": 2.259, "share_of_its_oxygens_on_Si": 0.2, "share_of_its_oxygens_on_Hf": 0.4}, "V": {"effective_coordination_number": 3.79, "oxygen_bond_angstrom": 1.712, "share_of_its_oxygens_on_Si": 0.27, "share_of_its_oxygens_on_Hf": 0.4}}, "Si_O_Si_bridges": 45, "oxygens_on_one_Si": 7, "O_O_bonds": 0}, "structure_from_the_learned_potentials": {"cell_angstrom": [10.5, 10.5, 29.0], "elements": "Si Si O O O O O Si O O Si O O O Si O O O Si O O Si Si O O O O Si O O O O Si O Si O Si O Si O O O O O Si O Si Si Si O O Si Si O O O O O O Si O O O O O Si O Si Si O Si O O O O Hf O Hf Hf Hf O O O O O O Hf Hf Hf O O O Hf Hf Hf O O O O O Hf O O O O Hf Hf O O Hf O Hf O O O Hf Hf O O O Hf Hf O O Hf O Hf Hf O Hf O Hf O O O O O O O O O O O O V Ag O O Ag O V O O V O V Ag O Ag O O O O O", "tags": "00011101010000001100100100011011000111101101111110000000010110110001011022212212211211211212211211212222111122221212121212111122212211111111222211111111111111111111", "positions_angstrom": [[7.484, 8.54, 6.056], [7.099, 0.85, 6.045], [1.597, 6.34, 5.714], [5.419, 0.518, 11.818], [5.37, 4.414, 12.007], [8.119, 0.156, 11.514], [4.735, 9.194, 8.723], [1.826, 9.275, 11.472], [6.748, 2.186, 5.178], [9.925, 1.919, 11.086], [2.865, 2.581, 6.181], [6.34, 3.605, 7.289], [8.898, 7.745, 6.103], [1.711, 3.65, 5.745], [1.023, 4.974, 6.356], [5.766, 0.5, 6.945], [2.747, 5.102, 11.946], [7.949, 4.666, 11.9], [5.43, 6.338, 5.82], [4.28, 2.982, 5.541], [6.882, 2.489, 10.899], [6.027, 9.98, 8.195], [9.657, 0.68, 7.875], [10.066, 4.489, 9.754], [5.428, 6.012, 7.435], [2.886, 7.628, 7.671], [1.308, 4.886, 7.958], [3.85, 4.009, 11.619], [1.362, 6.362, 10.281], [9.919, 5.189, 6.164], [6.604, 0.321, 9.434], [10.451, 5.857, 12.218], [6.574, 5.019, 8.072], [10.076, 2.051, 8.669], [5.82, 3.424, 5.748], [1.607, 2.844, 10.047], [6.758, 0.88, 10.933], [3.566, 2.48, 12.302], [1.548, 6.272, 11.987], [6.456, 7.503, 5.39], [3.632, 1.202, 9.997], [4.311, 8.603, 17.713], [7.07, 8.876, 7.604], [1.846, 7.88, 12.255], [6.686, 4.092, 11.098], [6.554, 4.808, 9.654], [4.594, 7.64, 16.415], [3.867, 1.002, 11.593], [9.614, 0.309, 10.814], [3.097, 2.569, 7.781], [2.08, 8.963, 5.585], [1.762, 10.338, 6.415], [2.645, 7.499, 6.066], [8.332, 1.097, 7.065], [2.472, 10.2, 7.859], [7.482, 9.965, 5.245], [10.321, 6.966, 8.115], [2.47, 8.938, 10.035], [4.007, 6.961, 5.377], [0.503, 5.736, 9.099], [2.81, 10.416, 12.187], [2.395, 1.121, 5.66], [9.483, 10.283, 9.243], [3.951, 3.762, 10.002], [0.201, 0.15, 6.745], [9.241, 6.435, 6.993], [7.943, 5.784, 7.685], [0.006, 2.921, 9.917], [3.154, 8.936, 8.593], [0.316, 9.917, 11.45], [3.039, 2.591, 9.363], [5.884, 4.93, 5.092], [5.572, 4.218, 21.891], [5.574, 7.719, 21.885], [8.1, 0.725, 22.085], [5.369, 7.794, 19.771], [8.097, 7.723, 22.082], [4.316, 0.718, 23.469], [2.776, 9.614, 18.685], [9.565, 4.221, 23.48], [2.846, 7.715, 22.076], [0.578, 2.535, 16.804], [4.016, 4.9, 14.828], [0.325, 0.731, 21.887], [8.677, 1.482, 15.889], [6.454, 0.191, 15.158], [4.317, 4.216, 23.474], [2.565, 5.874, 18.479], [8.054, 5.993, 18.623], [5.606, 2.47, 23.848], [1.402, 0.548, 18.07], [0.321, 4.218, 21.897], [9.566, 7.722, 23.469], [0.173, 7.674, 19.791], [5.44, 4.401, 19.742], [3.166, 2.464, 23.903], [1.38, 4.239, 18.476], [9.408, 2.327, 19.899], [0.357, 9.473, 23.831], [4.181, 6.172, 19.764], [1.734, 9.469, 22.364], [0.323, 7.717, 21.887], [2.85, 0.721, 22.078], [3.167, 9.466, 23.889], [6.729, 5.967, 20.268], [5.516, 0.677, 19.706], [2.341, 2.446, 18.095], [6.192, 2.518, 20.119], [8.416, 5.976, 23.902], [9.569, 0.722, 23.472], [5.576, 0.728, 21.889], [1.73, 2.468, 22.377], [8.921, 5.275, 14.47], [5.605, 9.469, 23.836], [1.759, 7.783, 18.375], [6.982, 5.971, 22.374], [8.121, 9.304, 18.61], [8.097, 4.222, 22.094], [9.176, 4.466, 18.129], [3.167, 5.971, 23.9], [0.034, 0.728, 19.787], [6.984, 9.473, 22.372], [6.367, 4.738, 18.006], [9.432, 9.417, 20.117], [4.78, 4.084, 16.547], [0.638, 0.307, 15.323], [4.314, 7.716, 23.464], [1.729, 5.966, 22.376], [8.418, 9.472, 23.9], [10.345, 4.09, 19.775], [0.356, 5.973, 23.848], [6.982, 2.472, 22.379], [1.472, 9.505, 20.248], [4.221, 9.444, 20.101], [1.791, 5.678, 16.454], [1.505, 2.306, 20.142], [3.386, 7.74, 15.288], [1.474, 6.041, 20.244], [6.768, 9.537, 20.201], [8.144, 7.342, 12.812], [8.418, 2.471, 23.908], [5.605, 5.97, 23.841], [0.358, 2.468, 23.851], [2.846, 4.217, 22.091], [7.0, 1.216, 16.287], [7.376, 6.348, 15.365], [3.344, 2.696, 16.352], [5.998, 7.822, 15.715], [2.532, 1.722, 14.5], [6.749, 0.416, 17.949], [2.747, 6.082, 15.1], [3.842, 1.032, 18.684], [1.7, 6.086, 13.828], [10.328, 1.037, 16.523], [9.415, 5.976, 20.148], [8.852, 5.849, 12.86], [7.055, 8.99, 13.823], [9.301, 7.643, 18.195], [10.208, 4.655, 16.138], [9.5, 0.13, 17.899], [6.796, 7.723, 18.366], [4.262, 6.144, 17.06], [6.179, 2.706, 16.103], [3.892, 3.912, 18.496]]}, "structure_after_r2SCAN": {"cell_angstrom": [10.5, 10.5, 29.0], "elements": "Si Si O O O O O Si O O Si O O O Si O O O Si O O Si Si O O O O Si O O O O Si O Si O Si O Si O O O O O Si O Si Si Si O O Si Si O O O O O O Si O O O O O Si O Si Si O Si O O O O Hf O Hf Hf Hf O O O O O O Hf Hf Hf O O O Hf Hf Hf O O O O O Hf O O O O Hf Hf O O Hf O Hf O O O Hf Hf O O O Hf Hf O O Hf O Hf Hf O Hf O Hf O O O O O O O O O O O O V Ag O O Ag O V O O V O V Ag O Ag O O O O O", "tags": "00011101010000001100100100011011000111101101111110000000010110110001011022212212211211211212211211212222111122221212121212111122212211111111222211111111111111111111", "positions_angstrom": [[7.484, 8.54, 6.056], [7.099, 0.85, 6.045], [1.597, 6.34, 5.714], [5.436, 0.514, 11.804], [5.41, 4.41, 11.995], [8.134, 0.149, 11.506], [4.735, 9.194, 8.723], [1.838, 9.277, 11.465], [6.748, 2.186, 5.178], [9.942, 1.914, 11.083], [2.865, 2.581, 6.181], [6.34, 3.605, 7.289], [8.898, 7.745, 6.103], [1.711, 3.65, 5.745], [1.023, 4.974, 6.356], [5.766, 0.5, 6.945], [2.811, 5.112, 11.93], [7.978, 4.667, 11.899], [5.43, 6.338, 5.82], [4.28, 2.982, 5.541], [6.912, 2.48, 10.89], [6.027, 9.98, 8.195], [9.657, 0.68, 7.875], [10.077, 4.487, 9.752], [5.428, 6.012, 7.435], [2.886, 7.628, 7.671], [1.308, 4.886, 7.958], [3.896, 4.0, 11.603], [1.369, 6.352, 10.286], [9.919, 5.189, 6.164], [6.617, 0.321, 9.425], [10.544, 5.748, 12.268], [6.574, 5.019, 8.072], [10.076, 2.051, 8.669], [5.82, 3.424, 5.748], [1.62, 2.837, 10.042], [6.776, 0.871, 10.925], [3.609, 2.479, 12.284], [1.6, 6.261, 11.988], [6.456, 7.503, 5.39], [3.647, 1.198, 9.985], [4.386, 8.593, 17.739], [7.07, 8.876, 7.604], [1.846, 7.882, 12.253], [6.723, 4.079, 11.09], [6.579, 4.801, 9.652], [4.712, 7.62, 16.462], [3.889, 0.999, 11.578], [9.627, 0.31, 10.806], [3.097, 2.569, 7.781], [2.08, 8.963, 5.585], [1.762, 10.338, 6.415], [2.645, 7.499, 6.066], [8.332, 1.097, 7.065], [2.472, 10.2, 7.859], [7.482, 9.965, 5.245], [10.321, 6.966, 8.115], [2.476, 8.924, 10.034], [4.007, 6.961, 5.377], [0.507, 5.736, 9.1], [2.832, 10.413, 12.174], [2.395, 1.121, 5.66], [9.491, 10.278, 9.238], [3.975, 3.758, 9.987], [0.201, 0.15, 6.745], [9.241, 6.435, 6.993], [7.943, 5.784, 7.685], [0.018, 2.919, 9.916], [3.154, 8.936, 8.593], [0.332, 9.919, 11.436], [3.052, 2.589, 9.362], [5.884, 4.93, 5.092], [5.601, 4.213, 21.915], [5.603, 7.714, 21.908], [8.128, 0.72, 22.109], [5.436, 7.779, 19.798], [8.125, 7.718, 22.106], [4.344, 0.713, 23.492], [2.852, 9.605, 18.725], [9.594, 4.216, 23.504], [2.874, 7.71, 22.099], [0.688, 2.502, 16.813], [4.114, 4.891, 14.855], [0.354, 0.726, 21.911], [8.776, 1.467, 15.932], [6.591, 0.145, 15.15], [4.346, 4.211, 23.498], [2.647, 5.87, 18.504], [8.134, 5.978, 18.63], [5.634, 2.465, 23.872], [1.473, 0.532, 18.096], [0.35, 4.214, 21.921], [9.594, 7.716, 23.493], [0.234, 7.669, 19.81], [5.52, 4.383, 19.753], [3.195, 2.459, 23.927], [1.489, 4.226, 18.496], [9.491, 2.34, 19.916], [0.386, 9.468, 23.855], [4.255, 6.155, 19.786], [1.762, 9.464, 22.388], [0.352, 7.712, 21.91], [2.878, 0.716, 22.102], [3.195, 9.461, 23.913], [6.795, 5.947, 20.287], [5.591, 0.664, 19.718], [2.435, 2.432, 18.108], [6.251, 2.497, 20.157], [8.444, 5.971, 23.926], [9.598, 0.717, 23.495], [5.605, 0.724, 21.913], [1.758, 2.464, 22.401], [8.958, 5.208, 14.486], [5.634, 9.464, 23.86], [1.837, 7.769, 18.424], [7.01, 5.966, 22.397], [8.195, 9.291, 18.639], [8.126, 4.217, 22.118], [9.292, 4.48, 18.138], [3.196, 5.966, 23.923], [0.098, 0.732, 19.814], [7.013, 9.468, 22.396], [6.461, 4.7, 18.03], [9.49, 9.411, 20.15], [4.879, 4.06, 16.56], [0.728, 0.245, 15.366], [4.343, 7.711, 23.487], [1.758, 5.961, 22.4], [8.447, 9.467, 23.924], [10.439, 4.101, 19.787], [0.385, 5.968, 23.872], [7.01, 2.467, 22.403], [1.532, 9.506, 20.27], [4.286, 9.429, 20.136], [1.898, 5.69, 16.476], [1.57, 2.3, 20.165], [3.533, 7.725, 15.307], [1.515, 6.014, 20.264], [6.831, 9.529, 20.221], [8.294, 7.311, 12.858], [8.446, 2.466, 23.931], [5.634, 5.965, 23.864], [0.386, 2.463, 23.874], [2.875, 4.212, 22.115], [7.098, 1.183, 16.292], [7.456, 6.296, 15.417], [3.439, 2.674, 16.368], [6.137, 7.805, 15.791], [2.587, 1.651, 14.544], [6.821, 0.406, 17.956], [2.854, 6.082, 15.119], [3.917, 1.016, 18.716], [1.815, 6.103, 13.842], [10.433, 1.0, 16.559], [9.468, 5.979, 20.17], [8.929, 5.791, 12.879], [7.223, 8.948, 13.885], [9.384, 7.647, 18.213], [10.323, 4.548, 16.104], [9.572, 0.119, 17.93], [6.87, 7.712, 18.409], [4.375, 6.127, 17.099], [6.265, 2.662, 16.103], [3.987, 3.89, 18.51]]}, "run_times": ["melt and quench of 2 cells with the learned potential PET-MAD, 64 runs (164 atoms): 2,254 to 5,257 s each on 4 vCPUs (AMD EPYC, Intel Xeon).", "r²SCAN relaxation, 126 runs (164 atoms): 85 to 1,202 s each on 16 vCPUs (AMD EPYC, Intel Xeon).", "HSE06 single point, 4 runs (164 atoms): 884 to 1,703 s each on 16 vCPUs (Intel Xeon)."]}